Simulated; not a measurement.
{"material": "amorphous Y₀.₉Si₀.₁O₁.₃₃N₀.₁₅ on GaN", "family": "amorphous insulators on GaN and silicon carbide", "design": {"channel": "GaN", "host": "Y", "guest": "Si", "share": 0.1, "nitrogen": 0.1}, "what": "one periodic stack of amorphous Y₀.₉Si₀.₁O₁.₃₃N₀.₁₅ and GaN(0001), with two interfaces", "formula": "Ga120Y39H18N127O65Si4", "method": "Quenched from the melt with the learned potential PET-MAD, and partly relaxed in r²SCAN with the channel's inner planes held. The barriers use this stack's line-up, HSE06 edges for the channel, and dielectric-dependent PBE0 edges for the vibrating glass. The channel is two mirrored halves, whose backs are capped with hydrogen and face each other across a gap.", "check_against_measurements": {"summary": "Barriers for holes were compared with 18 photoemission values from three groups, mostly of simple oxides on GaN. A change of insulator within one group's values was 0.63 eV off, against 1.03 eV for predicting no change, but among the metal oxides alone it was hardly better than predicting no change. Barriers for electrons failed the same check (1.6 eV off, no better than no change), and oxynitrides, the interface's own dipole and the other properties are unchecked.", "properties": {"barrier for holes": {"bar": "missed, with an error in a change of 0.63 eV, where 0.5 was allowed and predicting no change gives 1.03", "least_change_taken_as_resolved": "0.65 eV"}}, "failed": {"barrier for electrons": "an error in a change of 1.63 eV, against a bar of 0.50 and 1.60 for predicting no change"}}, "known_limit": "Against 12 measured cases on GaN and SiC, ten of this method's conduction edges were within about 0.8 eV, as often high as low. MgO's was about 3 eV too low, and that of an oxide of Al and Ti 1.5 eV too high. So a change in the barrier for electrons between insulators was no better than predicting none.", "caveats": ["By our own rule, a cell is partly crystallised if its cations' strongest Bragg peak is over half a perfect crystal's. Glassy ones have 0.15 to 0.4 of it, and some lie between.", "The hybrid's gaps of these glasses can miss those of real films by about 2 eV either way. Silica's is 9.9 eV against a measured 8.9 (Afanas'ev and Stesmans, 2000), and MgO's barriers on GaN are 2.3 eV for holes and 0.1 for electrons, against a measured 1.2 and 2.8 (Supardan and colleagues, 2019)."], "quench_ps": 13.8, "partly_crystallised": false, "strongest_bragg_peak_of_the_cations": 0.221, "barriers_ev": {"electrons": 1.291, "holes": 0.274}, "r2scan_gap_at_one_k_point_ev": 1.833, "largest_force_left_ev_angstrom": 0.049, "structure_from_learned_potential": {"lattice_angstrom": [[9.567, 5.524, 0.0], [-9.567, 5.524, 0.0], [0.0, 0.0, 48.281]], "sites_fractional": [["Ga", 0.9985, 0.4923, 0.5813], ["Ga", 0.1581, 0.8292, 0.5815], ["Ga", 0.0009, 0.0046, 0.5697], ["Ga", 0.1625, 0.3314, 0.5826], ["Ga", 0.3373, 0.6774, 0.5808], ["Ga", 0.3287, 0.1578, 0.5823], ["Ga", 0.4815, 0.489, 0.5854], ["Ga", 0.6773, 0.828, 0.58], ["Ga", 0.503, 0.0009, 0.5822], ["Ga", 0.6633, 0.3297, 0.5848], ["Ga", 0.8291, 0.6575, 0.5782], ["Ga", 0.8331, 0.1646, 0.581], ["N", 0.1623, 0.6655, 0.5683], ["N", 0.3309, 0.992, 0.5686], ["N", 0.1705, 0.17, 0.5666], ["N", 0.3268, 0.5015, 0.5688], ["N", 0.5121, 0.8388, 0.5679], ["N", 0.4947, 0.3283, 0.5699], ["N", 0.6573, 0.653, 0.5682], ["N", 0.8319, 0.9998, 0.5653], ["N", 0.6666, 0.1683, 0.5687], ["N", 0.8307, 0.4908, 0.5677], ["N", 0.9954, 0.8325, 0.5666], ["N", 0.9986, 0.3284, 0.5673], ["Ga", 0.166, 0.6659, 0.5277], ["Ga", 0.3336, 0.9991, 0.5279], ["Ga", 0.1711, 0.1711, 0.526], ["Ga", 0.3333, 0.5005, 0.5282], ["Ga", 0.5016, 0.8347, 0.5275], ["Ga", 0.5006, 0.3338, 0.5289], ["Ga", 0.6639, 0.6638, 0.5276], ["Ga", 0.83, 0.0002, 0.5253], ["Ga", 0.6663, 0.1677, 0.5281], ["Ga", 0.8325, 0.4966, 0.5275], ["Ga", 0.9999, 0.8307, 0.5256], ["Ga", 0.0003, 0.3328, 0.5274], ["N", 0.0, 0.5, 0.5141], ["N", 0.1667, 0.8333, 0.5141], ["N", 0.0, 0.0, 0.5141], ["N", 0.1667, 0.3333, 0.5141], ["N", 0.3333, 0.6667, 0.5141], ["N", 0.3333, 0.1667, 0.5141], ["N", 0.5, 0.5, 0.5141], ["N", 0.6667, 0.8333, 0.5141], ["N", 0.5, 0.0, 0.5141], ["N", 0.6667, 0.3333, 0.5141], ["N", 0.8333, 0.6667, 0.5141], ["N", 0.8333, 0.1667, 0.5141], ["Ga", 0.0, 0.5, 0.4735], ["Ga", 0.1667, 0.8333, 0.4735], ["Ga", 0.0, 0.0, 0.4735], ["Ga", 0.1667, 0.3333, 0.4735], ["Ga", 0.3333, 0.6667, 0.4735], ["Ga", 0.3333, 0.1667, 0.4735], ["Ga", 0.5, 0.5, 0.4735], ["Ga", 0.6667, 0.8333, 0.4735], ["Ga", 0.5, 0.0, 0.4735], ["Ga", 0.6667, 0.3333, 0.4735], ["Ga", 0.8333, 0.6667, 0.4735], ["Ga", 0.8333, 0.1667, 0.4735], ["N", 0.1667, 0.6667, 0.4603], ["N", 0.3333, 1.0, 0.4603], ["N", 0.1667, 0.1667, 0.4603], ["N", 0.3333, 0.5, 0.4603], ["N", 0.5, 0.8333, 0.4603], ["N", 0.5, 0.3333, 0.4603], ["N", 0.6667, 0.6667, 0.4603], ["N", 0.8333, 1.0, 0.4603], ["N", 0.6667, 0.1667, 0.4603], ["N", 0.8333, 0.5, 0.4603], ["N", 0.0, 0.8333, 0.4603], ["N", 1.0, 0.3333, 0.4603], ["Ga", 0.1667, 0.6667, 0.4197], ["Ga", 0.3333, 1.0, 0.4197], ["Ga", 0.1667, 0.1667, 0.4197], ["Ga", 0.3333, 0.5, 0.4197], ["Ga", 0.5, 0.8333, 0.4197], ["Ga", 0.5, 0.3333, 0.4197], ["Ga", 0.6667, 0.6667, 0.4197], ["Ga", 0.8333, 1.0, 0.4197], ["Ga", 0.6667, 0.1667, 0.4197], ["Ga", 0.8333, 0.5, 0.4197], ["Ga", 0.0, 0.8333, 0.4197], ["Ga", 1.0, 0.3333, 0.4197], ["N", 0.0, 0.5, 0.4065], ["N", 0.1667, 0.8333, 0.4065], ["N", 0.0, 0.0, 0.4065], ["N", 0.1667, 0.3333, 0.4065], ["N", 0.3333, 0.6667, 0.4065], ["N", 0.3333, 0.1667, 0.4065], ["N", 0.5, 0.5, 0.4065], ["N", 0.6667, 0.8333, 0.4065], ["N", 0.5, 0.0, 0.4065], ["N", 0.6667, 0.3333, 0.4065], ["N", 0.8333, 0.6667, 0.4065], ["N", 0.8333, 0.1667, 0.4065], ["Ga", 0.0, 0.5, 0.366], ["Ga", 0.1667, 0.8333, 0.366], ["Ga", 0.0, 0.0, 0.366], ["Ga", 0.1667, 0.3333, 0.366], ["Ga", 0.3333, 0.6667, 0.366], ["Ga", 0.3333, 0.1667, 0.366], ["Ga", 0.5, 0.5, 0.366], ["Ga", 0.6667, 0.8333, 0.366], ["Ga", 0.5, 0.0, 0.366], ["Ga", 0.6667, 0.3333, 0.366], ["Ga", 0.8333, 0.6667, 0.366], ["Ga", 0.8333, 0.1667, 0.366], ["N", 0.1667, 0.6667, 0.3527], ["N", 0.3333, 1.0, 0.3527], ["N", 0.1667, 0.1667, 0.3527], ["N", 0.3333, 0.5, 0.3527], ["N", 0.5, 0.8333, 0.3527], ["N", 0.5, 0.3333, 0.3527], ["N", 0.6667, 0.6667, 0.3527], ["N", 0.8333, 1.0, 0.3527], ["N", 0.6667, 0.1667, 0.3527], ["N", 0.8333, 0.5, 0.3527], ["N", 0.0, 0.8333, 0.3527], ["N", 1.0, 0.3333, 0.3527], ["H", 0.3333, 1.0, 0.3316], ["H", 0.1667, 0.1667, 0.3316], ["H", 0.3333, 0.5, 0.3316], ["H", 0.5, 0.8333, 0.3316], ["H", 0.6667, 0.6667, 0.3316], ["H", 0.6667, 0.1667, 0.3316], ["H", 0.8333, 0.5, 0.3316], ["H", 0.0, 0.8333, 0.3316], ["H", 1.0, 0.3333, 0.3316], ["Ga", 0.9983, 0.4917, 0.9977], ["Ga", 0.1786, 0.8334, 0.9988], ["Ga", 0.9978, 0.0186, 0.0004], ["Ga", 0.1681, 0.3315, 0.0038], ["Ga", 0.3288, 0.6604, 0.0019], ["Ga", 0.3254, 0.1606, 0.002], ["Ga", 0.5013, 0.4981, 0.0], ["Ga", 0.6654, 0.8306, 0.9982], ["Ga", 0.5077, 0.0073, 0.0008], ["Ga", 0.6626, 0.3287, 0.9973], ["Ga", 0.8415, 0.6759, 0.9974], ["Ga", 0.8468, 0.1545, 0.9989], ["N", 0.1619, 0.6598, 0.0133], ["N", 0.3409, 0.0019, 0.0144], ["N", 0.1669, 0.1679, 0.0162], ["N", 0.3386, 0.5007, 0.0149], ["N", 0.4975, 0.8326, 0.0115], ["N", 0.4979, 0.33, 0.0123], ["N", 0.6686, 0.6646, 0.0116], ["N", 0.8211, 0.9849, 0.0166], ["N", 0.6796, 0.1712, 0.0116], ["N", 0.8315, 0.5002, 0.0099], ["N", 0.0088, 0.8434, 0.0108], ["N", 0.0001, 0.3319, 0.0139], ["Ga", 0.1653, 0.6655, 0.0536], ["Ga", 0.3341, 0.9997, 0.0542], ["Ga", 0.1661, 0.1661, 0.0553], ["Ga", 0.3346, 0.5002, 0.0547], ["Ga", 0.5009, 0.8338, 0.0532], ["Ga", 0.5001, 0.3331, 0.0534], ["Ga", 0.6678, 0.6675, 0.0529], ["Ga", 0.8319, 0.9984, 0.0551], ["Ga", 0.6697, 0.1682, 0.0529], ["Ga", 0.8332, 0.5002, 0.0522], ["Ga", 0.0013, 0.8354, 0.0523], ["Ga", 0.9991, 0.3333, 0.0539], ["N", 0.0, 0.5, 0.067], ["N", 0.1667, 0.8333, 0.067], ["N", 0.0, 0.0, 0.067], ["N", 0.1667, 0.3333, 0.067], ["N", 0.3333, 0.6667, 0.067], ["N", 0.3333, 0.1667, 0.067], ["N", 0.5, 0.5, 0.067], ["N", 0.6667, 0.8333, 0.067], ["N", 0.5, 0.0, 0.067], ["N", 0.6667, 0.3333, 0.067], ["N", 0.8333, 0.6667, 0.067], ["N", 0.8333, 0.1667, 0.067], ["Ga", 0.0, 0.5, 0.1076], ["Ga", 0.1667, 0.8333, 0.1076], ["Ga", 0.0, 0.0, 0.1076], ["Ga", 0.1667, 0.3333, 0.1076], ["Ga", 0.3333, 0.6667, 0.1076], ["Ga", 0.3333, 0.1667, 0.1076], ["Ga", 0.5, 0.5, 0.1076], ["Ga", 0.6667, 0.8333, 0.1076], ["Ga", 0.5, 0.0, 0.1076], ["Ga", 0.6667, 0.3333, 0.1076], ["Ga", 0.8333, 0.6667, 0.1076], ["Ga", 0.8333, 0.1667, 0.1076], ["N", 0.1667, 0.6667, 0.1208], ["N", 0.3333, 1.0, 0.1208], ["N", 0.1667, 0.1667, 0.1208], ["N", 0.3333, 0.5, 0.1208], ["N", 0.5, 0.8333, 0.1208], ["N", 0.5, 0.3333, 0.1208], ["N", 0.6667, 0.6667, 0.1208], ["N", 0.8333, 1.0, 0.1208], ["N", 0.6667, 0.1667, 0.1208], ["N", 0.8333, 0.5, 0.1208], ["N", 0.0, 0.8333, 0.1208], ["N", 1.0, 0.3333, 0.1208], ["Ga", 0.1667, 0.6667, 0.1614], ["Ga", 0.3333, 1.0, 0.1614], ["Ga", 0.1667, 0.1667, 0.1614], ["Ga", 0.3333, 0.5, 0.1614], ["Ga", 0.5, 0.8333, 0.1614], ["Ga", 0.5, 0.3333, 0.1614], ["Ga", 0.6667, 0.6667, 0.1614], ["Ga", 0.8333, 1.0, 0.1614], ["Ga", 0.6667, 0.1667, 0.1614], ["Ga", 0.8333, 0.5, 0.1614], ["Ga", 0.0, 0.8333, 0.1614], ["Ga", 1.0, 0.3333, 0.1614], ["N", 0.0, 0.5, 0.1746], ["N", 0.1667, 0.8333, 0.1746], ["N", 0.0, 0.0, 0.1746], ["N", 0.1667, 0.3333, 0.1746], ["N", 0.3333, 0.6667, 0.1746], ["N", 0.3333, 0.1667, 0.1746], ["N", 0.5, 0.5, 0.1746], ["N", 0.6667, 0.8333, 0.1746], ["N", 0.5, 0.0, 0.1746], ["N", 0.6667, 0.3333, 0.1746], ["N", 0.8333, 0.6667, 0.1746], ["N", 0.8333, 0.1667, 0.1746], ["Ga", 0.0, 0.5, 0.2152], ["Ga", 0.1667, 0.8333, 0.2152], ["Ga", 0.0, 0.0, 0.2152], ["Ga", 0.1667, 0.3333, 0.2152], ["Ga", 0.3333, 0.6667, 0.2152], ["Ga", 0.3333, 0.1667, 0.2152], ["Ga", 0.5, 0.5, 0.2152], ["Ga", 0.6667, 0.8333, 0.2152], ["Ga", 0.5, 0.0, 0.2152], ["Ga", 0.6667, 0.3333, 0.2152], ["Ga", 0.8333, 0.6667, 0.2152], ["Ga", 0.8333, 0.1667, 0.2152], ["N", 0.1667, 0.6667, 0.2284], ["N", 0.3333, 1.0, 0.2284], ["N", 0.1667, 0.1667, 0.2284], ["N", 0.3333, 0.5, 0.2284], ["N", 0.5, 0.8333, 0.2284], ["N", 0.5, 0.3333, 0.2284], ["N", 0.6667, 0.6667, 0.2284], ["N", 0.8333, 1.0, 0.2284], ["N", 0.6667, 0.1667, 0.2284], ["N", 0.8333, 0.5, 0.2284], ["N", 0.0, 0.8333, 0.2284], ["N", 1.0, 0.3333, 0.2284], ["H", 0.3333, 1.0, 0.2496], ["H", 0.1667, 0.1667, 0.2496], ["H", 0.3333, 0.5, 0.2496], ["H", 0.5, 0.8333, 0.2496], ["H", 0.6667, 0.6667, 0.2496], ["H", 0.6667, 0.1667, 0.2496], ["H", 0.8333, 0.5, 0.2496], ["H", 0.0, 0.8333, 0.2496], ["H", 1.0, 0.3333, 0.2496], ["O", 0.8345, 0.1375, 0.6181], ["N", 0.4484, 0.4738, 0.6249], ["O", 0.9845, 0.5297, 0.7368], ["O", 0.3647, 0.7406, 0.6167], ["O", 0.5485, 0.5146, 0.8877], ["N", 0.0148, 0.1318, 0.8315], ["Y", 0.3148, 0.9289, 0.6426], ["Y", 0.6793, 0.5823, 0.9279], ["O", 0.5662, 0.611, 0.7258], ["Y", 0.954, 0.8926, 0.6341], ["O", 0.1979, 0.0322, 0.8007], ["N", 0.9439, 0.1104, 0.9698], ["Y", 0.5911, 0.7315, 0.8748], ["O", 0.8459, 0.9409, 0.7835], ["N", 0.2332, 0.8356, 0.9612], ["N", 0.3832, 0.0942, 0.6751], ["O", 0.1834, 0.3406, 0.7821], ["Y", 0.6767, 0.509, 0.7952], ["O", 0.2048, 0.7148, 0.6637], ["Y", 0.9234, 0.0008, 0.8729], ["Y", 0.5956, 0.1975, 0.8364], ["O", 0.1054, 0.9792, 0.8695], ["O", 0.6423, 0.3051, 0.7972], ["Si", 0.3357, 0.4868, 0.9511], ["Y", 0.0209, 0.3317, 0.8285], ["Y", 0.376, 0.5143, 0.8092], ["O", 0.5502, 0.0385, 0.9613], ["Y", 0.2748, 0.2479, 0.6481], ["O", 0.8081, 0.9046, 0.7139], ["O", 0.2521, 0.1044, 0.9671], ["Y", 0.7823, 0.4541, 0.7154], ["O", 0.3428, 0.6306, 0.9631], ["O", 0.4812, 0.4382, 0.7784], ["Y", 0.2223, 0.136, 0.8394], ["O", 0.445, 0.761, 0.8996], ["O", 0.6063, 0.9373, 0.7455], ["O", 0.8115, 0.6411, 0.7617], ["O", 0.8511, 0.658, 0.6155], ["O", 0.6594, 0.3439, 0.6237], ["Y", 0.3556, 0.5964, 0.6464], ["Y", 0.0334, 0.2952, 0.9363], ["Y", 0.3728, 0.7734, 0.7533], ["O", 0.8771, 0.7413, 0.6666], ["O", 0.0033, 0.4741, 0.9595], ["O", 0.252, 0.543, 0.7361], ["Y", 0.0453, 0.0709, 0.7084], ["O", 0.7627, 0.7922, 0.904], ["Si", 0.2408, 0.9812, 0.9479], ["O", 0.7351, 0.1173, 0.67], ["O", 0.093, 0.9608, 0.741], ["O", 0.4863, 0.5002, 0.9592], ["O", 0.1451, 0.3006, 0.62], ["O", 0.1581, 0.7183, 0.8973], ["Y", 0.0506, 0.7476, 0.7536], ["Y", 0.0255, 0.658, 0.9352], ["O", 0.6512, 0.1882, 0.9136], ["O", 0.4047, 0.0112, 0.7621], ["Y", 0.0351, 0.3746, 0.7563], ["Y", 0.2246, 0.5664, 0.886], ["O", 0.6029, 0.2982, 0.9592], ["Y", 0.0652, 0.092, 0.7799], ["O", 0.0133, 0.4058, 0.8988], ["Y", 0.4696, 0.8291, 0.942], ["O", 0.1163, 0.8294, 0.6197], ["O", 0.4162, 0.3322, 0.8438], ["O", 0.8264, 0.5335, 0.9126], ["O", 0.9711, 0.2009, 0.7277], ["Si", 0.5555, 0.1596, 0.9404], ["O", 0.9504, 0.1046, 0.9111], ["Y", 0.3305, 0.0501, 0.7213], ["O", 0.0513, 0.0846, 0.6625], ["Y", 0.6906, 0.7138, 0.6909], ["O", 0.1884, 0.4334, 0.6724], ["O", 0.3878, 0.0652, 0.927], ["O", 0.0025, 0.4689, 0.6193], ["Y", 0.3728, 0.4314, 0.7405], ["N", 0.2288, 0.5113, 0.8416], ["O", 0.5574, 0.7558, 0.6654], ["Y", 0.1434, 0.5806, 0.7004], ["O", 0.21, 0.3532, 0.9665], ["O", 0.7245, 0.9065, 0.8512], ["O", 0.7489, 0.8475, 0.6164], ["O", 0.5179, 0.0261, 0.6212], ["O", 0.108, 0.9255, 0.9266], ["Y", 0.2486, 0.9324, 0.8879], ["O", 0.2721, 0.2226, 0.7204], ["Y", 0.8871, 0.9319, 0.9404], ["Y", 0.6597, 0.5291, 0.638], ["O", 0.5969, 0.5859, 0.835], ["O", 0.2815, 0.1109, 0.6188], ["O", 0.9268, 0.4622, 0.6795], ["O", 0.5663, 0.0252, 0.8084], ["O", 0.6467, 0.4548, 0.6801], ["Y", 0.3263, 0.9351, 0.8045], ["O", 0.659, 0.832, 0.9591], ["O", 0.2761, 0.4591, 0.92], ["O", 0.6749, 0.408, 0.857], ["O", 0.2, 0.7419, 0.7829], ["N", 0.662, 0.2304, 0.7218], ["Y", 0.9943, 0.6228, 0.6454], ["O", 0.3684, 0.0349, 0.8483], ["O", 0.8033, 0.2382, 0.8487], ["O", 0.8556, 0.7036, 0.9585], ["O", 0.2279, 0.7983, 0.723], ["Si", 0.5577, 0.456, 0.8575], ["Y", 0.8078, 0.3589, 0.889], ["Y", 0.7732, 0.0308, 0.815], ["O", 0.8786, 0.2414, 0.7873], ["Y", 0.6522, 0.9533, 0.6384], ["O", 0.4825, 0.6963, 0.7812], ["Y", 0.6861, 0.7866, 0.7565], ["Y", 0.6283, 0.1496, 0.7675], ["Y", 0.748, 0.0789, 0.7135], ["Y", 0.6064, 0.2293, 0.6671], ["Y", 0.982, 0.2985, 0.6472]]}, "structure_after_r2scan": {"lattice_angstrom": [[9.567, 5.524, 0.0], [-9.567, 5.524, 0.0], [0.0, 0.0, 48.281]], "sites_fractional": [["Ga", 0.9991, 0.4958, 0.5813], ["Ga", 0.1604, 0.8325, 0.5819], ["Ga", 0.0009, 0.0059, 0.5702], ["Ga", 0.1634, 0.3343, 0.5825], ["Ga", 0.3347, 0.6773, 0.5804], ["Ga", 0.3315, 0.1622, 0.5831], ["Ga", 0.4835, 0.4942, 0.586], ["Ga", 0.6776, 0.8311, 0.5808], ["Ga", 0.5047, 0.0015, 0.5819], ["Ga", 0.6641, 0.3326, 0.5854], ["Ga", 0.8312, 0.661, 0.5785], ["Ga", 0.8352, 0.1688, 0.5807], ["N", 0.1613, 0.6682, 0.5678], ["N", 0.3327, 0.9958, 0.569], ["N", 0.1711, 0.1714, 0.5673], ["N", 0.3279, 0.5033, 0.5687], ["N", 0.5117, 0.8388, 0.5679], ["N", 0.4966, 0.3323, 0.5702], ["N", 0.6598, 0.6574, 0.5685], ["N", 0.8325, 0.0024, 0.5654], ["N", 0.6676, 0.1711, 0.5688], ["N", 0.8309, 0.4932, 0.5679], ["N", 0.9973, 0.8347, 0.5665], ["N", 0.0003, 0.3324, 0.5671], ["Ga", 0.1656, 0.6663, 0.5276], ["Ga", 0.3337, 0.9996, 0.5282], ["Ga", 0.1713, 0.1713, 0.5264], ["Ga", 0.3336, 0.5007, 0.5283], ["Ga", 0.5018, 0.8347, 0.5277], ["Ga", 0.5008, 0.3343, 0.5292], ["Ga", 0.6639, 0.6643, 0.5279], ["Ga", 0.83, 0.0003, 0.5256], ["Ga", 0.6665, 0.1684, 0.5282], ["Ga", 0.8324, 0.4969, 0.5278], ["Ga", 0.0001, 0.831, 0.5259], ["Ga", 0.0005, 0.3336, 0.5274], ["N", 0.0, 0.5, 0.5141], ["N", 0.1667, 0.8333, 0.5141], ["N", 0.0, 0.0, 0.5141], ["N", 0.1667, 0.3333, 0.5141], ["N", 0.3333, 0.6667, 0.5141], ["N", 0.3333, 0.1667, 0.5141], ["N", 0.5, 0.5, 0.5141], ["N", 0.6667, 0.8333, 0.5141], ["N", 0.5, 0.0, 0.5141], ["N", 0.6667, 0.3333, 0.5141], ["N", 0.8333, 0.6667, 0.5141], ["N", 0.8333, 0.1667, 0.5141], ["Ga", 0.0, 0.5, 0.4735], ["Ga", 0.1667, 0.8333, 0.4735], ["Ga", 0.0, 0.0, 0.4735], ["Ga", 0.1667, 0.3333, 0.4735], ["Ga", 0.3333, 0.6667, 0.4735], ["Ga", 0.3333, 0.1667, 0.4735], ["Ga", 0.5, 0.5, 0.4735], ["Ga", 0.6667, 0.8333, 0.4735], ["Ga", 0.5, 0.0, 0.4735], ["Ga", 0.6667, 0.3333, 0.4735], ["Ga", 0.8333, 0.6667, 0.4735], ["Ga", 0.8333, 0.1667, 0.4735], ["N", 0.1667, 0.6667, 0.4603], ["N", 0.3333, 1.0, 0.4603], ["N", 0.1667, 0.1667, 0.4603], ["N", 0.3333, 0.5, 0.4603], ["N", 0.5, 0.8333, 0.4603], ["N", 0.5, 0.3333, 0.4603], ["N", 0.6667, 0.6667, 0.4603], ["N", 0.8333, 1.0, 0.4603], ["N", 0.6667, 0.1667, 0.4603], ["N", 0.8333, 0.5, 0.4603], ["N", 0.0, 0.8333, 0.4603], ["N", 1.0, 0.3333, 0.4603], ["Ga", 0.1667, 0.6667, 0.4197], ["Ga", 0.3333, 1.0, 0.4197], ["Ga", 0.1667, 0.1667, 0.4197], ["Ga", 0.3333, 0.5, 0.4197], ["Ga", 0.5, 0.8333, 0.4197], ["Ga", 0.5, 0.3333, 0.4197], ["Ga", 0.6667, 0.6667, 0.4197], ["Ga", 0.8333, 1.0, 0.4197], ["Ga", 0.6667, 0.1667, 0.4197], ["Ga", 0.8333, 0.5, 0.4197], ["Ga", 0.0, 0.8333, 0.4197], ["Ga", 1.0, 0.3333, 0.4197], ["N", 0.0, 0.5, 0.4065], ["N", 0.1667, 0.8333, 0.4065], ["N", 0.0, 0.0, 0.4065], ["N", 0.1667, 0.3333, 0.4065], ["N", 0.3333, 0.6667, 0.4065], ["N", 0.3333, 0.1667, 0.4065], ["N", 0.5, 0.5, 0.4065], ["N", 0.6667, 0.8333, 0.4065], ["N", 0.5, 0.0, 0.4065], ["N", 0.6667, 0.3333, 0.4065], ["N", 0.8333, 0.6667, 0.4065], ["N", 0.8333, 0.1667, 0.4065], ["Ga", 0.0, 0.5, 0.366], ["Ga", 0.1667, 0.8333, 0.366], ["Ga", 0.0, 0.0, 0.366], ["Ga", 0.1667, 0.3333, 0.366], ["Ga", 0.3333, 0.6667, 0.366], ["Ga", 0.3333, 0.1667, 0.366], ["Ga", 0.5, 0.5, 0.366], ["Ga", 0.6667, 0.8333, 0.366], ["Ga", 0.5, 0.0, 0.366], ["Ga", 0.6667, 0.3333, 0.366], ["Ga", 0.8333, 0.6667, 0.366], ["Ga", 0.8333, 0.1667, 0.366], ["N", 0.1667, 0.6667, 0.3527], ["N", 0.3333, 1.0, 0.3527], ["N", 0.1667, 0.1667, 0.3527], ["N", 0.3333, 0.5, 0.3527], ["N", 0.5, 0.8333, 0.3527], ["N", 0.5, 0.3333, 0.3527], ["N", 0.6667, 0.6667, 0.3527], ["N", 0.8333, 1.0, 0.3527], ["N", 0.6667, 0.1667, 0.3527], ["N", 0.8333, 0.5, 0.3527], ["N", 0.0, 0.8333, 0.3527], ["N", 1.0, 0.3333, 0.3527], ["H", 0.3333, 1.0, 0.3316], ["H", 0.1667, 0.1667, 0.3316], ["H", 0.3333, 0.5, 0.3316], ["H", 0.5, 0.8333, 0.3316], ["H", 0.6667, 0.6667, 0.3316], ["H", 0.6667, 0.1667, 0.3316], ["H", 0.8333, 0.5, 0.3316], ["H", 0.0, 0.8333, 0.3316], ["H", 1.0, 0.3333, 0.3316], ["Ga", 0.9982, 0.4923, 0.9977], ["Ga", 0.1787, 0.8343, 0.9986], ["Ga", 0.9977, 0.0188, 0.0002], ["Ga", 0.1685, 0.3327, 0.004], ["Ga", 0.3288, 0.6611, 0.002], ["Ga", 0.3251, 0.161, 0.0019], ["Ga", 0.5013, 0.4985, 0.0], ["Ga", 0.6654, 0.8313, 0.9982], ["Ga", 0.5079, 0.0083, 0.0006], ["Ga", 0.6618, 0.3288, 0.9974], ["Ga", 0.8408, 0.6763, 0.9974], ["Ga", 0.8468, 0.1553, 0.9988], ["N", 0.1622, 0.6606, 0.0132], ["N", 0.3412, 0.0027, 0.0143], ["N", 0.1667, 0.1685, 0.0161], ["N", 0.3393, 0.5019, 0.0149], ["N", 0.4977, 0.8335, 0.0116], ["N", 0.4975, 0.3303, 0.0123], ["N", 0.6684, 0.6652, 0.0116], ["N", 0.8216, 0.9859, 0.0165], ["N", 0.6795, 0.1719, 0.0116], ["N", 0.8311, 0.5005, 0.01], ["N", 0.0086, 0.844, 0.0107], ["N", 0.0004, 0.3324, 0.014], ["Ga", 0.1652, 0.6656, 0.0535], ["Ga", 0.3342, 0.9998, 0.0541], ["Ga", 0.1661, 0.1661, 0.0552], ["Ga", 0.3347, 0.5004, 0.0547], ["Ga", 0.5008, 0.8341, 0.0532], ["Ga", 0.4999, 0.3331, 0.0533], ["Ga", 0.6677, 0.6675, 0.0528], ["Ga", 0.8318, 0.9984, 0.055], ["Ga", 0.6697, 0.1682, 0.0528], ["Ga", 0.833, 0.5003, 0.0521], ["Ga", 0.0013, 0.8356, 0.0522], ["Ga", 0.9991, 0.3334, 0.0539], ["N", 0.0, 0.5, 0.067], ["N", 0.1667, 0.8333, 0.067], ["N", 0.0, 0.0, 0.067], ["N", 0.1667, 0.3333, 0.067], ["N", 0.3333, 0.6667, 0.067], ["N", 0.3333, 0.1667, 0.067], ["N", 0.5, 0.5, 0.067], ["N", 0.6667, 0.8333, 0.067], ["N", 0.5, 0.0, 0.067], ["N", 0.6667, 0.3333, 0.067], ["N", 0.8333, 0.6667, 0.067], ["N", 0.8333, 0.1667, 0.067], ["Ga", 0.0, 0.5, 0.1076], ["Ga", 0.1667, 0.8333, 0.1076], ["Ga", 0.0, 0.0, 0.1076], ["Ga", 0.1667, 0.3333, 0.1076], ["Ga", 0.3333, 0.6667, 0.1076], ["Ga", 0.3333, 0.1667, 0.1076], ["Ga", 0.5, 0.5, 0.1076], ["Ga", 0.6667, 0.8333, 0.1076], ["Ga", 0.5, 0.0, 0.1076], ["Ga", 0.6667, 0.3333, 0.1076], ["Ga", 0.8333, 0.6667, 0.1076], ["Ga", 0.8333, 0.1667, 0.1076], ["N", 0.1667, 0.6667, 0.1208], ["N", 0.3333, 1.0, 0.1208], ["N", 0.1667, 0.1667, 0.1208], ["N", 0.3333, 0.5, 0.1208], ["N", 0.5, 0.8333, 0.1208], ["N", 0.5, 0.3333, 0.1208], ["N", 0.6667, 0.6667, 0.1208], ["N", 0.8333, 1.0, 0.1208], ["N", 0.6667, 0.1667, 0.1208], ["N", 0.8333, 0.5, 0.1208], ["N", 0.0, 0.8333, 0.1208], ["N", 1.0, 0.3333, 0.1208], ["Ga", 0.1667, 0.6667, 0.1614], ["Ga", 0.3333, 1.0, 0.1614], ["Ga", 0.1667, 0.1667, 0.1614], ["Ga", 0.3333, 0.5, 0.1614], ["Ga", 0.5, 0.8333, 0.1614], ["Ga", 0.5, 0.3333, 0.1614], ["Ga", 0.6667, 0.6667, 0.1614], ["Ga", 0.8333, 1.0, 0.1614], ["Ga", 0.6667, 0.1667, 0.1614], ["Ga", 0.8333, 0.5, 0.1614], ["Ga", 0.0, 0.8333, 0.1614], ["Ga", 1.0, 0.3333, 0.1614], ["N", 0.0, 0.5, 0.1746], ["N", 0.1667, 0.8333, 0.1746], ["N", 0.0, 0.0, 0.1746], ["N", 0.1667, 0.3333, 0.1746], ["N", 0.3333, 0.6667, 0.1746], ["N", 0.3333, 0.1667, 0.1746], ["N", 0.5, 0.5, 0.1746], ["N", 0.6667, 0.8333, 0.1746], ["N", 0.5, 0.0, 0.1746], ["N", 0.6667, 0.3333, 0.1746], ["N", 0.8333, 0.6667, 0.1746], ["N", 0.8333, 0.1667, 0.1746], ["Ga", 0.0, 0.5, 0.2152], ["Ga", 0.1667, 0.8333, 0.2152], ["Ga", 0.0, 0.0, 0.2152], ["Ga", 0.1667, 0.3333, 0.2152], ["Ga", 0.3333, 0.6667, 0.2152], ["Ga", 0.3333, 0.1667, 0.2152], ["Ga", 0.5, 0.5, 0.2152], ["Ga", 0.6667, 0.8333, 0.2152], ["Ga", 0.5, 0.0, 0.2152], ["Ga", 0.6667, 0.3333, 0.2152], ["Ga", 0.8333, 0.6667, 0.2152], ["Ga", 0.8333, 0.1667, 0.2152], ["N", 0.1667, 0.6667, 0.2284], ["N", 0.3333, 1.0, 0.2284], ["N", 0.1667, 0.1667, 0.2284], ["N", 0.3333, 0.5, 0.2284], ["N", 0.5, 0.8333, 0.2284], ["N", 0.5, 0.3333, 0.2284], ["N", 0.6667, 0.6667, 0.2284], ["N", 0.8333, 1.0, 0.2284], ["N", 0.6667, 0.1667, 0.2284], ["N", 0.8333, 0.5, 0.2284], ["N", 0.0, 0.8333, 0.2284], ["N", 1.0, 0.3333, 0.2284], ["H", 0.3333, 1.0, 0.2496], ["H", 0.1667, 0.1667, 0.2496], ["H", 0.3333, 0.5, 0.2496], ["H", 0.5, 0.8333, 0.2496], ["H", 0.6667, 0.6667, 0.2496], ["H", 0.6667, 0.1667, 0.2496], ["H", 0.8333, 0.5, 0.2496], ["H", 0.0, 0.8333, 0.2496], ["H", 1.0, 0.3333, 0.2496], ["O", 0.8448, 0.1528, 0.6178], ["N", 0.4554, 0.4889, 0.6255], ["O", 0.9915, 0.5445, 0.7366], ["O", 0.3455, 0.7365, 0.6157], ["O", 0.5548, 0.5194, 0.8869], ["N", 0.0108, 0.1376, 0.8315], ["Y", 0.3256, 0.9405, 0.6425], ["Y", 0.6783, 0.5854, 0.9275], ["O", 0.5641, 0.6321, 0.7249], ["Y", 0.9575, 0.9005, 0.6344], ["O", 0.1986, 0.057, 0.8009], ["N", 0.942, 0.1096, 0.9697], ["Y", 0.5831, 0.7298, 0.8742], ["O", 0.8368, 0.9478, 0.7851], ["N", 0.2337, 0.8365, 0.9612], ["N", 0.4048, 0.0922, 0.6768], ["O", 0.1624, 0.359, 0.788], ["Y", 0.6628, 0.5164, 0.7923], ["O", 0.2131, 0.7247, 0.664], ["Y", 0.9162, 0.9997, 0.8727], ["Y", 0.5869, 0.212, 0.8368], ["O", 0.1001, 0.9821, 0.869], ["O", 0.6324, 0.3171, 0.7967], ["Si", 0.3348, 0.4863, 0.9512], ["Y", 0.0249, 0.3414, 0.8289], ["Y", 0.3693, 0.5337, 0.807], ["O", 0.5503, 0.0393, 0.9612], ["Y", 0.2746, 0.265, 0.6483], ["O", 0.8092, 0.9202, 0.7138], ["O", 0.2521, 0.1043, 0.967], ["Y", 0.7894, 0.4791, 0.7168], ["O", 0.3423, 0.6306, 0.9631], ["O", 0.4636, 0.4473, 0.7762], ["Y", 0.2232, 0.1483, 0.8412], ["O", 0.442, 0.7588, 0.9002], ["O", 0.6088, 0.9553, 0.7451], ["O", 0.8056, 0.6356, 0.7578], ["O", 0.8553, 0.6665, 0.6157], ["O", 0.6636, 0.3514, 0.6243], ["Y", 0.3606, 0.6139, 0.6467], ["Y", 0.032, 0.2942, 0.9363], ["Y", 0.3759, 0.7908, 0.7535], ["O", 0.8765, 0.7494, 0.6666], ["O", 0.0034, 0.4754, 0.9596], ["O", 0.2522, 0.5499, 0.7376], ["Y", 0.0494, 0.0833, 0.7085], ["O", 0.7574, 0.794, 0.9038], ["Si", 0.2408, 0.9816, 0.9476], ["O", 0.7596, 0.1462, 0.6707], ["O", 0.0978, 0.9641, 0.7374], ["O", 0.486, 0.5007, 0.9592], ["O", 0.1495, 0.3126, 0.62], ["O", 0.1532, 0.7184, 0.897], ["Y", 0.0525, 0.7583, 0.753], ["Y", 0.0229, 0.658, 0.9352], ["O", 0.6509, 0.1915, 0.9134], ["O", 0.4056, 0.023, 0.7611], ["Y", 0.0296, 0.3873, 0.7574], ["Y", 0.2235, 0.5682, 0.8872], ["O", 0.6008, 0.2971, 0.9594], ["Y", 0.0504, 0.1118, 0.7846], ["O", 0.0116, 0.406, 0.8992], ["Y", 0.4683, 0.8295, 0.9421], ["O", 0.1223, 0.8433, 0.6199], ["O", 0.44, 0.3146, 0.847], ["O", 0.8238, 0.5327, 0.9133], ["O", 0.98, 0.2122, 0.7305], ["Si", 0.5545, 0.1602, 0.9402], ["O", 0.9491, 0.1048, 0.9109], ["Y", 0.3267, 0.0532, 0.7208], ["O", 0.0544, 0.0916, 0.6623], ["Y", 0.6928, 0.7311, 0.6905], ["O", 0.197, 0.4432, 0.6727], ["O", 0.3874, 0.0659, 0.9267], ["O", 0.0045, 0.4796, 0.6193], ["Y", 0.3753, 0.4438, 0.7358], ["N", 0.2358, 0.5101, 0.8439], ["O", 0.5607, 0.7771, 0.6655], ["Y", 0.1484, 0.5909, 0.7009], ["O", 0.2086, 0.3533, 0.9667], ["O", 0.7163, 0.9068, 0.8513], ["O", 0.7524, 0.8588, 0.6169], ["O", 0.5246, 0.0233, 0.6203], ["O", 0.1077, 0.9264, 0.9264], ["Y", 0.2422, 0.9322, 0.8873], ["O", 0.2773, 0.2345, 0.716], ["Y", 0.8853, 0.9321, 0.9401], ["Y", 0.6653, 0.5372, 0.6387], ["O", 0.583, 0.5787, 0.8334], ["O", 0.2963, 0.1292, 0.6202], ["O", 0.9352, 0.48, 0.6794], ["O", 0.5596, 0.0409, 0.8086], ["O", 0.6474, 0.4678, 0.6814], ["Y", 0.323, 0.9549, 0.8036], ["O", 0.658, 0.8324, 0.9593], ["O", 0.277, 0.4579, 0.9201], ["O", 0.7011, 0.4343, 0.8558], ["O", 0.2006, 0.757, 0.7829], ["N", 0.6818, 0.2559, 0.7231], ["Y", 0.0032, 0.636, 0.6454], ["O", 0.359, 0.0336, 0.848], ["O", 0.7963, 0.2391, 0.8478], ["O", 0.8548, 0.7052, 0.9586], ["O", 0.2301, 0.8044, 0.7232], ["Si", 0.5698, 0.4623, 0.8569], ["Y", 0.8083, 0.3623, 0.8885], ["Y", 0.7584, 0.04, 0.8166], ["O", 0.8676, 0.2419, 0.7869], ["Y", 0.6707, 0.9773, 0.6398], ["O", 0.4897, 0.7222, 0.782], ["Y", 0.6857, 0.8083, 0.7559], ["Y", 0.6311, 0.1653, 0.7678], ["Y", 0.7595, 0.1005, 0.7146], ["Y", 0.6191, 0.2472, 0.6701], ["Y", 0.9853, 0.3134, 0.6476]]}, "definitions": "The barrier for holes is the channel's valence edge less the insulator's, and that for electrons is the insulator's conduction edge less the channel's. By our own rule, the glass's valence edge passes over one filled level for every 20 anions, which in oxides usually puts it 0.2 to 0.7 eV under the highest, and with nitrogen can put it further. Its conduction edge passes over up to as many empty levels that are spread over fewer than ten atoms.", "run_times": ["r²SCAN and HSE06 on the channel's crystal (4 atoms): 11 s on 16 vCPUs (Intel Xeon).", "melt, quench and vibrations of the glass with PET-MAD, 6 runs (99 atoms): 2,158 to 2,741 s each on 4 vCPUs (AMD EPYC).", "r²SCAN relaxation of the glass in the DFT code, 6 runs (99 atoms): 175 to 504 s each on 16 vCPUs (AMD EPYC, Intel Xeon).", "levels of the glass in the DFT code, once with HSE06 and twice with dielectric-dependent PBE0, 6 runs (99 atoms): 181 to 263 s each on 16 vCPUs (AMD EPYC).", "melt and quench of the insulator on the channel with PET-MAD, 10 runs (283 atoms): 1,406 to 5,101 s each on 16 vCPUs (AMD EPYC).", "r²SCAN relaxation of the stack in the DFT code, 10 runs (373 atoms): 335 to 812 s each on 16 vCPUs (AMD EPYC, Intel Xeon)."]}